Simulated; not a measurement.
{"formula": "NaCuC2", "space_group": "P4/mmm", "property": "effective masses", "method": {"name": "r²SCAN without spin–orbit coupling or phonons, as the bare bands' conductivity masses, averaged over each edge's carriers at 300 K", "program": "The DFT code and BoltzTraP2 26.3.1"}, "notes": ["A carrier's mass is the harmonic mean over directions.", "The distance to the next band is the least at one k-point, among the states within 0.1 eV of the edge.", "The remaining notes are on the crystal's structure and ground state.", "In an intermetallic compound, boride, carbide or silicide of a transition metal, the gap in r²SCAN can be too wide as well as too narrow."], "caution": "Some of these results are doubtful; see the notes after them.", "structure": {"cell": {"a": 3.725, "c": 4.913}, "sites": [["Na", "1a", 0, 0, 0], ["Cu", "1d", 0.5, 0.5, 0.5], ["C", "2h", 0.5, 0.5, 0.1266]], "relaxed_in": "r²SCAN", "starting_structure": "a calculated one from the Materials Cloud three-dimensional crystals database, as copied in the data set Massive Atomic Diversity"}, "values": {"electron_mass_mₑ": 0.35, "electron_masses_by_direction_mₑ": {"in the ab plane": 0.5, "along c": 0.22}, "electron_density_of_states_mass_mₑ": 0.69, "effective_density_of_conduction_states_at_300_K_per_cm3": 1.4e+19, "conduction_bottom_at": "R", "distance_to_the_next_conduction_band_eV": 3.71, "hole_mass_mₑ": 1.6, "hole_masses_by_direction_mₑ": {"in the ab plane": 1.6, "along c": 1.4}, "hole_density_of_states_mass_mₑ": 2.0, "effective_density_of_valence_states_at_300_K_per_cm3": 7.3e+19, "valence_top_at": "M", "distance_to_the_next_valence_band_eV": 0.04}, "ground_state": {"method": "r²SCAN", "program": "dft", "energy_above_hull_meV_per_atom": 283, "magnetic_order": "none"}, "notes_on_the_results": {"notes": ["The gap of these bands, 1.05 eV, is well under HSE06's with spin–orbit coupling, 1.98, so a light band's mass is probably too light."], "on_the_method": {"known_error": "These bands' gap is far from HSE06's, which our tests don't cover, and a light band's mass can then be off by a factor of two or more."}}, "run_times": {"this_property": ["r²SCAN single point with band energies, 6 runs (4 atoms, 150 k-points): from 5 s (bands at 84 k-points) to 7 s (bands at 320 k-points) on 4 vCPUs (AMD EPYC), summing to 35 s.", "BoltzTraP2, band interpolation and Boltzmann transport (4 atoms, 3 bands, 769 irreducible k-points): 58 s on 4 vCPUs (AMD EPYC).", "Together these used 6.2 vCPU-minutes."]}}